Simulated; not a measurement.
{"formula": "C12H10BiBr3N2", "space_group": "P-1", "property": "band gap under pressure", "method": {"name": "r²SCAN+rVV10, from cells of slightly less and more volume with the shape and atoms relaxed, at 0 K", "program": "dft", "known_error": "In our tests of r²SCAN on nine mostly stiff crystals without moments, the gap's dE/d ln V was on average 1.0 eV from the measured one and its dE/dP 7 meV per GPa, though a soft crystal's error per GPa can be many times that."}, "notes": ["Its molecules, chains or layers are only weakly bound to one another, so the modulus, and any slope per GPa, is rough.", "The slopes leave out spin–orbit coupling, which can change them."], "caution": "The crystal's structure or ground state is in some doubt; see the notes after the results.", "values": {"gap_slope_with_pressure_meV_per_GPa": -150, "gap_slope_with_log_volume_eV": 1.83, "least_direct_gap_slope_with_log_volume_eV": 1.43, "hydrostatic_bulk_modulus_GPa": 12.2}, "structure": {"cell": {"a": 9.042, "b": 9.17, "c": 10.034, "alpha": 77.6, "beta": 65.06, "gamma": 75.39}, "sites": [["N", "2i", 0.0991, 0.1455, 0.2057], ["N", "2i", 0.2596, 0.227, 0.7429], ["H", "2i", 0.0568, 0.6744, 0.8584], ["H", "2i", 0.0992, 0.5201, 0.1286], ["H", "2i", 0.1686, 0.3913, 0.606], ["H", "2i", 0.2646, 0.98, 0.2729], ["H", "2i", 0.3203, 0.5834, 0.6027], ["H", "2i", 0.3292, 0.5835, 0.1434], ["H", "2i", 0.3654, 0.0767, 0.8777], ["H", "2i", 0.4314, 0.1573, 0.2685], ["H", "2i", 0.472, 0.7476, 0.1162], ["H", "2i", 0.509, 0.338, 0.3131], ["C", "2i", 0.0531, 0.2938, 0.1674], ["C", "2i", 0.14, 0.4011, 0.1606], ["C", "2i", 0.2336, 0.1005, 0.2395], ["C", "2i", 0.2493, 0.3655, 0.6664], ["C", "2i", 0.2793, 0.3564, 0.1979], ["C", "2i", 0.3258, 0.2009, 0.2374], ["C", "2i", 0.3346, 0.4719, 0.6647], ["C", "2i", 0.3599, 0.1901, 0.8175], ["C", "2i", 0.3654, 0.4715, 0.1953], ["C", "2i", 0.4376, 0.4362, 0.744], ["C", "2i", 0.4503, 0.2893, 0.8205], ["C", "2i", 0.4775, 0.4488, 0.2564], ["Bi", "2i", 0.0812, 0.0422, 0.7582], ["Br", "2i", 0.0534, 0.7502, 0.4162], ["Br", "2i", 0.2061, 0.8257, 0.978], ["Br", "2i", 0.3334, 0.8928, 0.5422]], "relaxed_in": "r²SCAN+rVV10", "starting_structure": "a measured one from the Crystallography Open Database"}, "ground_state": {"method": "r²SCAN+rVV10", "program": "dft", "energy_above_hull_meV_per_atom": 207, "band_gap_eV": 2.31, "band_gap_with_spin_orbit_eV": 2.26, "magnetic_order": "none"}, "notes_on_the_results": {"notes": ["With 2% less and more volume (steps of 0.02 in ln V), and the shape and atoms relaxed, the pressure changes by +0.26 and −0.22 GPa, which is a bulk modulus of 12.2 GPa. Each 1% of volume changes a by 0.24%, b by 0.13% and c by 0.48%, and the angles too.", "The r²SCAN+rVV10 gap changes by −38 meV when squeezed and by +35 meV when stretched, so dE/d ln V is 1.83 eV and dE/dP is −149.6 meV per GPa.", "The least direct gap changes by −30 meV when squeezed and by +27 meV when stretched, so its dE/d ln V is 1.43 eV and its dE/dP is −117.5 meV per GPa.", "The remaining notes are on the crystal's structure and ground state.", "Spin–orbit coupling narrows the gap in r²SCAN+rVV10 little, if at all. In our tests on such compounds of Pb, Bi or Po, that gap was typically 20 to 30% narrower than HSE06's, which may itself be too wide."]}, "run_times": {"this_property": ["r²SCAN+rVV10 relaxation in a fixed cell, 11 runs (56 atoms, 60 k-points): from 28 s (1 step) to 2.1 min (8 steps) on 16 vCPUs, summing to 15 min.", "r²SCAN+rVV10 single point with band energies, 3 runs (56 atoms, 18 k-points, bands at 67 k-points): 29 s each on 16 vCPUs (AMD EPYC), summing to 87 s.", "Together these used 4.4 vCPU-hours."]}}